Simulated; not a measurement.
{"formula": "La2MnAl3", "space_group": "R-3m", "property": "relaxed structure and formation energy", "method": {"name": "r²SCAN", "program": "dft", "known_error": "On magnetic metals in our tests, it missed measured formation enthalpies by 0.08 eV per atom and volumes by 2% on average. Its competing phases and elements may have used any of our builds. Put on one zero, their energies agreed within 0.13 meV per atom in nine of ten, but about one magnetic run in fifty ended in another state."}, "notes": ["A learned potential took the relaxation's first steps, and DFT finished it. No distortion of lower symmetry was looked for, except any that an order of spins or orbitals brings, so the crystal may be unstable against one.", "The hull is built from a list of measured and predicted phases of these elements, in the same method. Most of those were relaxed by a learned potential and then loosely by DFT, which in a few left the potential's cell as it was.", "In our tests the cohesive energies of 22 transition metals missed by 0.4 eV per atom on average, and a compound carries its elements' errors in proportion.", "The states at the Fermi level are averaged over about 0.1 eV.", "The formation energy is relative to double hcp La, antiferromagnetic δ-Mn (lower in r²SCAN than its usual form) and fcc Al.", "Our list of phases has no other structure of this formula, so none was compared.", "r²SCAN can give a metal moments that are too large, or that the real one lacks, and can choose the wrong order."], "structure": {"cell": {"a": 5.817, "c": 13.727}, "sites": [["La", "6c", 0, 0, 0.3782], ["Mn", "3a", 0, 0, 0], ["Al", "9d", 0.5, 0, 0.5]], "relaxed_in": "r²SCAN", "before_relaxation": {"source": "a calculated one from the Alexandria database", "space_group": "R-3m", "cell": {"a": 5.771, "c": 13.691}, "sites": [["La", "6c", 0, 0, 0.3754], ["Mn", "3a", 0, 0, 0], ["Al", "9d", 0.5, 0, 0.5]]}}, "values": {"formation_energy_eV_per_atom": -0.445, "energy_above_hull_meV_per_atom": 0, "cohesive_energy_eV_per_atom": 4.09, "band_gap_eV": 0.0, "states_at_fermi_level_per_eV_per_atom": 0.56, "unenhanced_sommerfeld_coefficient_mJ_per_K2_per_mol_of_atoms": 1.33, "density_g_per_cm3": 5.12, "volume_Å3_per_atom": 22.35, "magnetic_order": "ferromagnetic", "kind_of_order_is_decided_in_this_method": true, "net_moment_μB_per_formula_unit": 3.83, "dimensions_of_bonding": 3, "is_polar": false, "nearest_neighbours_Å": {"Mn–Al": 2.84, "La–La": 3.34}, "neighbours": {"La": "4 La (1 at 3.34 and 3 at 3.58 Å), 9 Al (3 at 3.35 and 6 at 3.36 Å) and 3 Mn at 3.41 Å", "Mn": "6 Al at 2.84 Å and 6 La at 3.41 Å [icosahedron]", "Al": "2 Mn at 2.84 Å, 4 Al at 2.91 Å and 6 La (2 at 3.35 and 4 at 3.36 Å) [icosahedron]"}, "lowest_mixture_of_other_formulas": [{"formula": "LaAl", "space_group": "Cmcm", "share_of_atoms": 0.444, "formation_energy_eV_per_atom": -0.466, "structure_is_from": "the Materials Project"}, {"formula": "LaAl2", "space_group": "Fd-3m", "share_of_atoms": 0.333, "formation_energy_eV_per_atom": -0.541, "structure_is_from": "the Materials Project"}, {"formula": "Mn3Al", "space_group": "I4/mmm", "share_of_atoms": 0.222, "formation_energy_eV_per_atom": -0.186, "structure_is_from": "our own calculations"}], "energy_above_that_mixture_meV_per_atom": -16}, "run_times": {"relaxation_and_ground_state": ["The learned potential PET-OMat, first guess at the structure, which DFT may not use (6 atoms): 9 s on 4 vCPUs (AMD EPYC).", "r²SCAN single point, 7 runs (spin-polarised): from 7 s (6 atoms, 4×4×4 k-mesh) to 20 s (6 atoms, 9×9×9 k-mesh) on 4 vCPUs (AMD EPYC), summing to 82 s.", "r²SCAN single point, 6 runs (spin-polarised): from 8 s (12 atoms, 200 k-points, light settings) to 76 s (24 atoms, 256 k-points) on 16 vCPUs (AMD EPYC), summing to 2.4 min.", "r²SCAN relaxation, 4 runs (spin-polarised): from 12 s (6 atoms, 7×7×7 k-mesh, 6 steps) to 36 s (24 atoms, 100 k-points, 4 steps) on 16 vCPUs (AMD EPYC), summing to 81 s.", "r²SCAN single point with band energies (6 atoms, 1,024 k-points, bands at 189 k-points, spin-polarised): 15 s on 16 vCPUs (AMD EPYC).", "Together these used 70 vCPU-minutes."]}}